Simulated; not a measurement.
{"material": "amorphous Si₈₅B₁₅ oxide", "nominal_atomic_percent": {"B": 5.13, "O": 65.81, "Si": 29.06}, "how_its_cells_were_made": "The learned potential PET-MAD-S 1.6 cooled 6 melts of about 100 atoms (starting temperature 4300 to 4500 K) at 120 K/ps, with its pressure corrected to DFT's, to 45% of their starting temperature, and then to 300 K in a few ps. VASP, in r²SCAN+rVV10 without spin, then relaxed each glass's atoms and volume at 0 K. Springs kept the hot anions from pairing. So fast a quench leaves more disorder than a real glass has, and the composition may really crystallise or unmix.", "cell": "Number 6 of 6. One cell's values scatter about the glass's.", "atoms_in_the_cell": {"B": 4, "O": 64, "Si": 29}, "structure": {"method": "A learned potential's quench, last relaxed in r²SCAN+rVV10 by our DFT code.", "cubic_cell_side_angstrom": 11.43, "positions_angstrom": {"B": [[1.13, 9.34, 6.02], [11.22, 7.16, 6.28], [9.62, 3.39, 5.89], [0.38, 6.88, 8.7]], "O": [[10.2, 1.23, 10.53], [9.06, 10.72, 2.17], [5.5, 4.64, 2.15], [10.95, 2.22, 8.13], [3.21, 6.47, 5.07], [5.64, 0.15, 8.42], [5.02, 0.11, 3.59], [2.77, 1.58, 10.68], [1.62, 3.73, 8.42], [1.01, 5.76, 3.84], [2.73, 1.38, 4.08], [3.37, 10.73, 9.49], [7.26, 2.02, 7.5], [8.85, 4.05, 6.82], [5.35, 1.06, 5.97], [8.49, 8.38, 1.36], [0.21, 8.18, 9.1], [10.22, 4.9, 2.78], [10.11, 6.82, 5.58], [7.94, 8.39, 5.85], [9.69, 8.83, 3.94], [10.01, 11.33, 4.55], [10.56, 4.13, 5.22], [6.0, 7.2, 1.63], [7.76, 4.18, 3.37], [4.39, 5.07, 6.93], [5.16, 0.57, 10.98], [0.19, 10.16, 2.85], [8.21, 5.83, 1.28], [0.81, 5.99, 9.62], [11.21, 3.65, 10.31], [1.74, 10.05, 5.03], [8.32, 6.63, 3.78], [10.46, 10.62, 8.98], [5.52, 5.05, 4.67], [0.68, 8.08, 5.76], [0.93, 9.94, 7.24], [8.42, 10.97, 6.62], [0.91, 3.22, 3.63], [6.66, 4.44, 8.25], [9.41, 2.05, 5.7], [7.68, 9.12, 8.48], [3.17, 3.84, 4.89], [4.76, 2.64, 7.99], [4.32, 5.84, 0.2], [7.49, 0.69, 4.48], [3.78, 1.38, 1.68], [1.01, 11.17, 10.51], [9.96, 8.91, 7.22], [4.63, 3.19, 11.4], [0.09, 6.47, 7.43], [1.91, 8.14, 3.25], [7.26, 7.57, 10.71], [4.3, 4.83, 9.37], [5.59, 9.51, 10.01], [2.26, 4.33, 10.95], [2.76, 10.58, 2.67], [7.87, 10.14, 11.01], [5.77, 2.57, 3.82], [3.49, 6.28, 2.57], [1.35, 2.39, 6.11], [1.84, 1.06, 8.3], [10.35, 10.09, 0.11], [8.79, 3.15, 9.31]], "Si": [[7.13, 9.05, 10.01], [2.23, 0.41, 9.71], [4.83, 6.05, 1.7], [5.75, 1.45, 7.48], [10.84, 11.17, 10.45], [11.38, 4.51, 3.87], [3.56, 0.51, 3.0], [6.15, 4.09, 3.51], [8.91, 9.85, 0.81], [10.27, 2.55, 9.58], [4.06, 5.11, 5.37], [1.12, 4.42, 9.81], [7.91, 3.43, 7.98], [8.99, 7.68, 4.8], [4.95, 10.96, 9.74], [4.11, 1.67, 0.14], [5.05, 4.24, 8.12], [5.94, 1.1, 4.47], [8.42, 9.39, 7.06], [8.67, 5.39, 2.79], [2.04, 2.7, 4.68], [7.46, 7.22, 0.87], [11.15, 9.42, 8.18], [1.64, 9.71, 3.44], [2.36, 6.66, 3.68], [10.09, 10.27, 3.36], [8.82, 0.58, 5.41], [1.1, 2.36, 7.7], [3.86, 4.52, 10.87]]}}, "density": {"method": "The volume that VASP's r²SCAN+rVV10 gave after the learned potential's quench.", "known_error": "It was 4% from the measured density (root mean square) in 45 oxide glasses and dense films.", "g_per_cm3": 2.09}, "thermal_conductivity": {"method": "Calculated by the harmonic theory of Allen and Feldman, in r²SCAN+rVV10 without spin, by our plane-wave PAW DFT code. That relaxed the cell's atoms again at its volume, to 0.003 eV/Å, and found its force constants by perturbation theory, at 500 eV and Γ. They were interpolated to 4×4×4 wavevectors, with the long-ranged forces of the Born charges. A mode's diffusivity sums its couplings to the others by the heat flux, and we gave that sum's delta function a Gaussian's standard deviation of 1.6 meV, which is four spacings of the lower half of the modes. The modes have Bose–Einstein statistics, and the structure is frozen at every temperature. Anharmonicity, the long free paths of sound waves, any electrons' heat and a film's interfaces are left out.", "known_error": "It usually reads low, and it failed its check on films. For about 55 bulk oxide glasses at room temperature, it gave a median 0.8 of the measured value, and 0.65 to 1.1 for eight in ten. About a quarter of those were measured as diffusivities, which we multiplied by our own heat capacities. For 19 oxide and nitride films the median was 0.8 too, but that range was 0.5 to 1.6, and it predicted the changes between one laboratory's films no better than assuming none. In–Zn and In–Ga–Zn oxides read 0.45 to 0.75, and no oxide of Hf or Zr could be checked. Other temperatures are nearly unchecked, and the cold values can be much lower still, as Si₃N₄'s was at 100 K.", "at_300_k_w_per_m_k": 0.842, "along_x_y_and_z_at_300_k_w_per_m_k": [0.916, 0.759, 0.852], "by_temperature_w_per_m_k": {"100 K": 0.415, "150 K": 0.577, "200 K": 0.692, "250 K": 0.778, "300 K": 0.842, "400 K": 0.933, "500 K": 0.99, "600 K": 1.03}}, "dielectric_response": {"method": "Perturbation theory in r²SCAN+rVV10 by our DFT code, on a shifted 2×2×2 mesh, with the ions' part from the harmonic modes at Γ. One soft mode can dominate that part in a cell.", "known_error": "These weren't themselves checked against measurements. In 356 oxide cells both constants were a median 2% above those of a method in VASP, whose static constant erred by about 25% against measured oxides. That one was 1.6 to 1.8 times too high for five of nine films with much La or Zr, and only 0.4 to 0.6 of the four highest measured constants, those of Nb₂O₅, SrTa₂O₆, LaLuO₃ and a bismuth borate.", "electronic_dielectric_constant": 2.07, "static_dielectric_constant": 3.54, "mean_born_charges_e": {"B": 2.21, "O": -1.57, "Si": 3.17}}, "run_times": ["r²SCAN+rVV10 relaxation, perturbation theory with a field and Allen–Feldman sums in our DFT code (97 atoms): 397 s on 16 vCPUs (AMD EPYC)."]}